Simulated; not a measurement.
{"formula": "La3Au2", "space_group": "C2/m", "property": "magnetic ground state among collinear orders", "method": {"name": "r²SCAN", "program": "dft", "known_error": "On metals with no moment on V to Ni or in an f shell in our tests, it told rightly whether a magnet has a net moment or is an antiferromagnet in 4 of 7, gave moments to 7 of 18 that have no magnetic order, and made weak magnets' moments several times too large. Its competing phases and elements may have used any of our builds. Put on one zero, their energies agreed within 0.13 meV per atom in nine of ten, but about one magnetic run in fifty ended in another state."}, "notes": ["The moments are spins alone, and a site's is that within a sphere whose radius is about 0.4 of its atom's shortest bond.", "A label such as La2 counts that element's sites, in the structure's order.", "The values leave out spin–orbit coupling."], "caution": "Some of these results are doubtful; see the notes after them.", "values": {"magnetic_order": "antiferromagnetic", "kind_of_order_is_decided_in_this_method": true, "net_moment_μB_per_formula_unit": 0.0, "site_moments_μB": {"La2": [0.1, -0.1]}}, "structure": {"cell": {"a": 12.42, "b": 4.068, "c": 7.304, "beta": 123.52}, "sites": [["La", "2a", 0, 0, 0], ["La", "4i", 0.1942, 0, 0.7002], ["Au", "4i", 0.486, 0, 0.6858]], "relaxed_in": "r²SCAN", "starting_structure": "a calculated one from the Alexandria database"}, "ground_state": {"method": "r²SCAN", "program": "dft", "energy_above_hull_meV_per_atom": 78}, "notes_on_the_results": {"notes": ["Another structure of this formula, one built by analogy with a form of Y₃Au₂, in space group P4/mbm, lies 42 meV per atom below the crystal.", "Spins are opposed in all of the La2–La2 pairs at 4.03 Å and in none at 4.07 Å. The spins form alternating (001) layers, 2.4 to 3.7 Å apart. Only some starts reach its moments, and DFT often gives such a metal moments that the real one lacks, so this one's may not be real.", "This is the lowest state found from 15 collinear starts. With the two compared states relaxed and with the full k-points, this state lies 13.0 meV per magnetic atom below the state without moments. The atoms that count as magnetic here are 2/3 of the La."]}}